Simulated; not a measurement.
{"conductor": "IrAl (CsCl type)", "fault": "Ir-rich antiphase boundary on (1 0 0), with the vector 1/2[1 -1 1]", "series": ["Planar faults in IrAl (CsCl type)", "The transition-metal-rich antiphase boundary on (1 0 0), with the vector 1/2[1 -1 1], in CsCl type conductors"], "method_of_the_energies": "Plane-wave PAW DFT in our DFT code, at 0 K, without vibrations or spin–orbit coupling. The periodic cell has 26 atoms, and two faults about 20 Å apart, which an inversion makes alike. r²SCAN relaxed its atoms (to 0.015 eV/Å, on a coarser mesh, and without the program's test for saddles) and its third vector. The energies are single points on a mesh of 1,344 k-points in the whole zone, in 2 layers along the normal, with a Gaussian smearing of 0.15 eV extrapolated to none, and with the search for lower electronic states on. Those in PBEsol and RPBE are on r²SCAN's structures, scaled evenly to each method's own bulk volume. The plane waves fade out smoothly around 570 eV in r²SCAN, 450 eV in PBEsol and 450 eV in RPBE. The fault's energy is the excess over the perfect crystal, on the same k-points in the plane, so that much of their error cancels. This fault is off the crystal's composition, so its energy depends on the chemical potential of Al. It's given at that of elemental Al, the highest possible, at which the compound needn't be stable. It falls by 1.79 J/m² for each eV by which that potential is lower.", "method_of_the_resistance": "Landauer transmission at zero bias between two semi-infinite perfect crystals, from plane-wave PAW DFT in our DFT code, in r²SCAN, PBEsol, LAK (the meta-GGA of Lebeda, Aschebrock and Kümmel) and PBEsol+SOC (with spin–orbit coupling), all on one structure. The junction's potential comes from a slab of 34 atoms, with about 15 Å or more of each crystal, k-points that span 38 Å or more, a Gaussian smearing of 0.1 eV and no search for lower electronic states. The program then solved that slab again with Fermi–Dirac occupations at 300 K, on k-points that it chose for an error of 2% in the resistance (1444 inequivalent ones in r²SCAN, where the table of runs counts the first run's). Each crystal's potential comes from a bulk run of its own. The plane waves fade out smoothly around 570 eV in r²SCAN, 330 eV in PBEsol, 570 eV in LAK and 330 eV in PBEsol+SOC. The conductance per area, G, is averaged over the electrons' energies at 300 K, with the atoms at rest, and is summed over 2,204 inequivalent k-points in r²SCAN, which the program refined. With G₁ and G₂ the perfect crystals' ballistic conductances, the specific resistance is 1/G − (1/G₁ + 1/G₂)/2, a formula that takes the arriving electrons' directions to be randomised. 1 fΩ m² is 10⁻¹⁵ Ω m². The junction is one fault of the periodic cell, cut midway to the next on each side, and not relaxed again.", "structure_found_by": "The crystal above a plane was moved by the vector, which has a part along the normal, so that atomic layers are missing or doubled there. The plane's place was chosen to leave it Ir-rich. r²SCAN relaxed that from a shaken start, in its smallest repeat. So it's the sharp fault, with no search for a wider or rebuilt one.", "tests": "For four faults in Cu, Ru and NiAl, a cell about 1.5 times as long, on finer meshes, changed the energy by under 1% and the resistance by under 3%. On 15 ordered grain boundaries in 11 conductors, 25 Å of each crystal in the slab changed the resistance by at most 0.5%. As a second code, SIESTA with TBtrans repeated 21 of our smaller general boundaries and faults in PBEsol, on the same structures and by the same formula. Of those, 9 had guests, and all were drawn at random. Our DFT code's whole resistance differed from SIESTA's by a median 0.9%, and by at most 19%.", "lab_check": "We found no usable measurement of the resistance of a boundary or fault in such a compound. On elemental metals' clean boundaries this method missed its lab check, as in earlier studies, since real polycrystals resisted up to several times as much. These energies haven't been compared with measurements.", "geometry": {"r²SCAN_lattice_constants_A": [2.994, 2.994, 2.994], "further_slide_as_it_relaxed_A": 0.0, "Al_atoms_beyond_the_formula's_per_nm2": -11.2}, "energy_at_the_chemical_potential_of_elemental_Al_J_m2": {"r²SCAN": 4.595, "PBEsol": 4.337, "RPBE": 4.006}, "resistance": {"r²SCAN": {"specific_resistance_fOhm_m2": 13.5, "conductance_per_fOhm_m2": 0.06032, "perfect_crystal's_ballistic_conductance_per_fOhm_m2": 0.326, "percent_of_channels_reflected": 81.5, "program's_estimate_of_the_k_sum's_error_in_the_conductance_percent": 1.7}, "PBEsol": {"specific_resistance_fOhm_m2": 11.8, "conductance_per_fOhm_m2": 0.06804, "perfect_crystal's_ballistic_conductance_per_fOhm_m2": 0.344, "percent_of_channels_reflected": 80.2, "program's_estimate_of_the_k_sum's_error_in_the_conductance_percent": 1.6}, "LAK": {"specific_resistance_fOhm_m2": 17.8, "conductance_per_fOhm_m2": 0.04715, "perfect_crystal's_ballistic_conductance_per_fOhm_m2": 0.293, "percent_of_channels_reflected": 83.9, "program's_estimate_of_the_k_sum's_error_in_the_conductance_percent": 1.7}, "PBEsol+SOC": {"specific_resistance_fOhm_m2": 18.2, "conductance_per_fOhm_m2": 0.04692, "perfect_crystal's_ballistic_conductance_per_fOhm_m2": 0.323, "percent_of_channels_reflected": 85.5, "program's_estimate_of_the_k_sum's_error_in_the_conductance_percent": 1.8}}, "its_range_across_methods_as_percent_of_their_mean": 42.0, "resistivity_that_one_such_fault_across_a_line_every_10_nm_would_add_uOhm_cm": {"r²SCAN": 135, "PBEsol": 118, "LAK": 178, "PBEsol+SOC": 182}, "copper_by_the_same_methods": {"of": "the mean of six asymmetric high-angle grain boundaries", "specific_resistance_fOhm_m2": {"r²SCAN": 0.185, "PBEsol": 0.184, "LAK": 0.19}, "this_one's_over_that": {"r²SCAN": 73, "PBEsol": 64, "LAK": 94}}, "the_fault": {"about": "In r²SCAN, against the perfect crystal with as many atoms, so that the excess volume and the changes in pairs include the change of composition. An atom is disturbed if its dozen or so nearest neighbours lie, as a root mean square, over 0.26 Å from their places on either side, where one of the wrong element counts as missing.", "repeat's_area_A2": 9.0, "excess_volume_A3_per_A2": 0.3, "disturbed_atoms_per_nm2": 44.6, "thickness_of_their_layer_A": 4.7, "change_in_pairs_within_2.79_A_per_nm2": {"Al–Al": 0.0, "Al–Ir": -44.6, "Ir–Ir": 0.0}, "shortest_distances_A": {"Al–Al": {"here": 2.99, "in_the_bulk": 2.99}, "Al–Ir": {"here": 2.52, "in_the_bulk": 2.59}, "Ir–Ir": {"here": 2.89, "in_the_bulk": 2.99}}, "roomiest_hole's_distance_to_its_atoms_A": {"here": 1.79, "in_the_bulk": 1.67}}, "structure": {"repeat_in_the_plane_A": [[2.9936, 0.0, 0.0], [0.0, 2.9936, 0.0]], "lower_crystal": {"fills_the_heights_below_A": -0.748, "vectors_A": [[-2.9936, 0.0, 0.0], [0.0, -2.9936, 0.0], [0.0, 0.0, 2.9936]], "atoms_A": [["Ir", 0.0, 0.0, 0.0], ["Al", -1.497, -1.497, 1.497]]}, "atoms_between_A": [["Ir", 0.0, 0.0, 0.0], ["Al", 1.497, 1.497, 1.501], ["Ir", 0.0, 0.0, 2.98], ["Al", 1.497, 1.497, 4.508], ["Ir", 0.0, 0.0, 5.949], ["Al", 1.497, 1.497, 7.533], ["Ir", 0.0, 0.0, 8.897], ["Ir", 1.496, 1.499, 10.866], ["Al", -0.001, 0.001, 12.231], ["Ir", 1.496, 1.498, 13.814], ["Al", 0.0, 0.001, 15.255], ["Ir", 1.497, 1.498, 16.784], ["Al", 0.0, 0.001, 18.263], ["Ir", 1.497, 1.498, 19.763]], "upper_crystal": {"fills_the_heights_above_A": 20.512, "vectors_A": [[-2.9936, 0.0, 0.0], [0.0, -2.9936, 0.0], [0.0, 0.0, 2.9936]], "atoms_A": [["Ir", 1.497, 1.498, 19.763], ["Al", 0.001, 0.001, 21.26]]}}, "run_times": ["r²SCAN relaxation of the bulk, in our DFT code (2 atoms): 7 s on 16 vCPUs (AMD EPYC).", "r²SCAN relaxation of the faulted cell, in our DFT code (26 atoms): 11 s on one H200.", "r²SCAN single points of the grains' perfect crystals, in our DFT code, 2 runs (2 atoms): 12 to 13 s each on one H200.", "r²SCAN single point of the bicrystal, in our DFT code (26 atoms): 30 s on one H200.", "PBEsol relaxation of the bulk, in our DFT code (2 atoms): 7 s on one H200.", "PBEsol single point of the bicrystal, in our DFT code (26 atoms): 18 s on one H200.", "PBEsol single points of the grains' perfect crystals, in our DFT code (2 atoms): 14 s on one H100.", "RPBE relaxation of the bulk, in our DFT code (2 atoms): 13 s on one H200.", "RPBE single point of the bicrystal, in our DFT code (26 atoms): 17 s on one H200.", "RPBE single points of the grains' perfect crystals, in our DFT code (2 atoms): 15 s on one H200.", "r²SCAN relaxation of the bulk, in our DFT code (1 atoms): 7 s on one H100.", "r²SCAN single point of elemental Al, in our DFT code (1 atoms): 7 s on one H200.", "PBEsol relaxation of the bulk, in our DFT code (1 atoms): 5 s on 16 vCPUs (AMD EPYC).", "PBEsol single point of elemental Al, in our DFT code (1 atoms): 6 s on 16 vCPUs (AMD EPYC).", "RPBE relaxation of the bulk, in our DFT code (1 atoms): 6 s on 16 vCPUs (AMD EPYC).", "RPBE single point of elemental Al, in our DFT code (1 atoms): 6 s on 16 vCPUs (AMD EPYC).", "r²SCAN transmission in our DFT code (34 atoms): 124 s on one H200.", "PBEsol transmission in our DFT code (34 atoms): 57 s on one H200.", "LAK transmission in our DFT code (34 atoms): 121 s on one H200.", "PBEsol+SOC transmission in our DFT code (34 atoms): 200 s on one H200."]}